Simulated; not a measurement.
{"material": "amorphous Si₆₄Ba₃₆ oxynitride with 64% N", "family": "silicate glasses and oxynitrides", "design": {"base": "Si", "second": "Ba", "second_percent": 36, "third": null, "third_percent": 0, "fourth": null, "fourth_percent": 0, "nitrogen": 64}, "nominal_atomic_percent": {"Ba": 16.05, "N": 35.46, "O": 19.95, "Si": 28.54}, "method": "One cell of this glass, which learned potentials quenched from the melt and DFT then relaxed. One cell's values scatter about the glass's. Springs kept the hot anions from pairing. So fast a quench leaves more disorder than a real glass has, and the composition may really crystallise or unmix. VASP then calculated the cells in r²SCAN+rVV10 at one k-point, without spin. A cell counts as relaxed if no force is over 0.15 eV/Å. A learned potential proposes how the ions follow a strain or a field, and directions in which it slides are pinned. That can leave one cell's modulus a fifth too high. The moduli are Voigt's averages, an upper bound. Neighbours are counted within 1.32 times the cation's usual distance to its three nearest anions, and their means are over the cations. The mean bond length averages each kind of bond's median. The formation energy is from the elements' crystals and molecules, whose runs had their own cutoff and k-meshes, with no correction. The electrons' responses are plain r²SCAN's. The spectrum is of independent electrons on a finer mesh, with the empty bands raised by HSE06's shift. Tauc's line is fitted where α is 30,000 to 200,000 per cm, and no gap is given where it ends well below the cells' lowest transitions. The index is at 633 nm, from ε∞ in a finite field, with that spectrum's dispersion.", "check_against_measurements": {"summary": "Against measurements on dense films and bulk glasses of oxides and oxynitrides, this method's mean error, and its root-mean-square error in a change, were: density 1% low and 5% (45 cases); Young's modulus 18% low and 21% (29 cases); index 1% high and 3% (34 cases); dielectric constant κ 3% low and 37% (76 cases); Tauc gap 13% low and 23% (31 cases, and 1 with no value). Over amorphous materials of all sorts, they were 1% high and 2% for 50 bond lengths, and 1% high and 13% for 53 coordination numbers. No formation energy or thermal conductivity was compared.", "properties": {"density": {"bar": "met", "least_change_taken_as_resolved": "12%"}, "Young's modulus": {"bar": "missed, with an error in a change of 21% (23% among films), against a bar of 11% and 64% for predicting no change", "least_change_taken_as_resolved": "26%"}, "refractive index": {"bar": "missed, with an error in a change of 4.1% among films, against a bar of 3.5% and 19% for predicting no change", "least_change_taken_as_resolved": "7%"}, "dielectric constant κ": {"bar": "missed, with an error in a change of 37% (45% among films), against a bar of 15% and 90% for predicting no change", "least_change_taken_as_resolved": "45%"}, "Tauc gap": {"bar": "missed, with an error in a change of 23%, against a bar of 9% and 39% for predicting no change", "least_change_taken_as_resolved": "26%"}, "mean bond length": {"bar": "missed, with an error in a change of 2.7% among films, against a bar of 2% and 22% for predicting no change", "least_change_taken_as_resolved": "4%"}, "mean coordination number": {"bar": "missed, with an error in a change of 13% (15% among films), against a bar of 10% and 69% for predicting no change", "least_change_taken_as_resolved": "17%"}}}, "atoms_in_the_cell": {"Ba": 17, "N": 36, "O": 21, "Si": 29}, "density_g_per_cm3": 4.136, "youngs_modulus_gpa": 90.414, "mean_coordination": 5.217, "mean_bond_length_angstrom": 2.328, "formation_energy_ev_per_atom": -1.893, "static_dielectric_constant": 12.404, "refractive_index": 1.933, "tauc_gap_ev": 3.788, "bulk_modulus_gpa": 66.193, "shear_modulus_gpa": 35.53, "electronic_dielectric_constant": 3.606, "hse06_gap_between_levels_at_gamma_ev": 3.38, "failures": [], "structure_from_the_learned_potential": {"cubic_cell_side_angstrom": 11.702, "positions_angstrom": {"Ba": [[4.953, 8.553, 10.866], [10.487, 3.503, 0.22], [0.347, 2.8, 8.647], [4.471, 0.61, 1.685], [9.048, 7.248, 11.055], [9.017, 10.449, 2.47], [5.143, 2.832, 9.801], [9.524, 4.591, 5.784], [9.724, 0.442, 5.943], [11.447, 8.447, 5.749], [7.455, 5.22, 2.091], [2.613, 1.586, 5.663], [3.903, 9.422, 5.688], [6.246, 3.142, 5.855], [7.778, 8.998, 8.054], [2.287, 6.027, 10.408], [0.714, 4.717, 3.274]], "N": [[1.49, 3.653, 10.882], [11.277, 11.291, 1.287], [8.931, 2.953, 7.762], [10.651, 8.435, 1.319], [1.215, 9.446, 2.346], [6.688, 1.356, 7.874], [8.113, 2.529, 1.308], [7.282, 4.696, 9.75], [2.679, 11.277, 7.583], [8.744, 8.73, 5.056], [10.096, 4.934, 9.454], [6.169, 8.204, 6.11], [11.514, 7.362, 9.662], [6.29, 0.951, 11.421], [9.116, 0.109, 8.668], [3.498, 3.072, 1.235], [10.344, 6.672, 3.938], [3.448, 10.693, 10.296], [11.45, 6.034, 7.104], [7.27, 10.858, 6.008], [8.505, 2.388, 10.184], [6.32, 9.908, 3.853], [6.39, 10.112, 1.036], [5.322, 10.559, 8.074], [4.708, 5.601, 9.0], [3.998, 9.784, 2.501], [2.259, 5.082, 7.805], [7.209, 0.779, 3.471], [3.054, 7.409, 1.251], [3.46, 4.179, 3.903], [5.146, 0.488, 5.556], [0.917, 9.596, 11.147], [4.69, 5.702, 6.092], [9.988, 9.563, 10.115], [0.735, 2.367, 1.586], [7.458, 6.141, 4.732]], "O": [[10.169, 5.753, 1.382], [0.632, 3.859, 5.802], [7.431, 10.222, 10.27], [7.004, 5.93, 7.379], [1.485, 0.333, 3.141], [8.504, 7.554, 2.532], [8.634, 0.058, 11.58], [2.036, 0.273, 0.49], [5.7, 7.73, 2.03], [11.033, 10.686, 4.155], [1.997, 6.048, 5.288], [8.224, 3.283, 3.867], [4.827, 5.326, 1.828], [1.665, 10.039, 4.946], [4.22, 3.329, 7.396], [0.457, 9.755, 8.367], [5.773, 3.038, 2.784], [6.748, 7.335, 9.655], [1.049, 0.22, 9.684], [3.935, 6.894, 3.803], [0.271, 0.578, 7.155]], "Si": [[7.427, 2.301, 2.846], [1.874, 11.031, 10.835], [8.674, 3.917, 9.216], [3.569, 5.615, 4.792], [3.948, 4.944, 7.614], [9.049, 10.913, 10.06], [4.318, 3.84, 2.479], [6.393, 5.883, 8.976], [6.056, 0.018, 7.045], [6.407, 11.547, 4.578], [7.15, 9.257, 5.238], [2.727, 8.882, 2.003], [11.56, 9.066, 9.805], [0.872, 10.575, 3.672], [1.171, 5.233, 6.561], [0.795, 0.674, 1.622], [1.082, 11.286, 8.121], [6.316, 6.548, 5.977], [10.167, 7.147, 2.264], [1.973, 2.975, 0.581], [4.324, 6.832, 2.21], [0.055, 9.661, 1.021], [8.235, 1.564, 8.572], [5.649, 9.388, 2.363], [8.685, 7.254, 4.229], [7.814, 1.713, 11.595], [11.024, 6.11, 8.708], [3.848, 10.926, 8.698], [6.935, 11.113, 11.558]]}}, "structure_relaxed_by_dft": {"cubic_cell_side_angstrom": 11.7, "positions_angstrom": {"Ba": [[5.043, 8.52, 10.816], [10.463, 3.515, 0.176], [0.461, 2.84, 8.607], [4.469, 0.598, 1.714], [9.06, 7.228, 11.068], [9.019, 10.455, 2.479], [5.098, 2.897, 9.886], [9.474, 4.607, 5.838], [9.711, 0.506, 5.963], [11.482, 8.483, 5.663], [7.45, 5.212, 2.13], [2.546, 1.362, 5.589], [3.863, 9.228, 5.746], [6.154, 3.097, 5.902], [7.916, 8.988, 8.029], [2.247, 6.168, 10.437], [0.71, 4.647, 3.307]], "N": [[1.542, 3.741, 10.851], [11.284, 11.286, 1.271], [8.867, 2.907, 7.744], [10.671, 8.424, 1.317], [1.231, 9.458, 2.364], [6.63, 1.291, 7.901], [8.1, 2.538, 1.327], [7.254, 4.678, 9.726], [2.672, 11.184, 7.59], [8.771, 8.721, 5.061], [10.064, 4.927, 9.384], [6.206, 8.197, 6.141], [11.46, 7.373, 9.65], [6.264, 0.951, 11.448], [9.102, 0.093, 8.675], [3.492, 3.05, 1.248], [10.358, 6.659, 3.932], [3.472, 10.635, 10.294], [11.424, 6.107, 7.065], [7.277, 10.845, 5.997], [8.456, 2.38, 10.181], [6.33, 9.859, 3.849], [6.409, 10.085, 1.033], [5.326, 10.458, 8.064], [4.718, 5.73, 9.01], [4.016, 9.764, 2.475], [2.248, 5.237, 7.82], [7.14, 0.744, 3.438], [3.043, 7.391, 1.261], [3.462, 4.185, 3.912], [5.111, 0.425, 5.567], [0.925, 9.577, 11.142], [4.679, 5.737, 6.101], [9.972, 9.57, 10.173], [0.712, 2.384, 1.499], [7.462, 6.147, 4.717]], "O": [[10.172, 5.74, 1.372], [0.645, 3.885, 5.855], [7.412, 10.224, 10.266], [7.016, 5.89, 7.359], [1.504, 0.393, 3.075], [8.517, 7.556, 2.527], [8.617, 0.069, 11.59], [2.056, 0.268, 0.459], [5.715, 7.702, 2.006], [11.069, 10.739, 4.149], [1.991, 6.084, 5.267], [8.197, 3.229, 3.929], [4.828, 5.31, 1.825], [1.755, 10.223, 4.932], [4.19, 3.403, 7.506], [0.391, 9.761, 8.362], [5.765, 3.035, 2.791], [6.852, 7.348, 9.608], [1.083, 0.213, 9.681], [3.966, 6.892, 3.801], [0.292, 0.589, 7.155]], "Si": [[7.4, 2.282, 2.866], [1.901, 10.997, 10.824], [8.641, 3.89, 9.186], [3.568, 5.622, 4.796], [3.933, 5.031, 7.653], [9.035, 10.919, 10.084], [4.309, 3.834, 2.485], [6.415, 5.902, 8.957], [6.033, 11.651, 7.047], [6.378, 11.507, 4.577], [7.165, 9.238, 5.237], [2.734, 8.874, 1.995], [11.533, 9.074, 9.823], [0.909, 10.639, 3.64], [1.162, 5.302, 6.562], [0.798, 0.696, 1.552], [1.075, 11.268, 8.125], [6.325, 6.543, 5.973], [10.184, 7.135, 2.261], [1.979, 3.024, 0.558], [4.327, 6.82, 2.2], [0.069, 9.658, 1.024], [8.181, 1.528, 8.582], [5.665, 9.362, 2.351], [8.703, 7.25, 4.223], [7.785, 1.719, 11.61], [10.995, 6.126, 8.671], [3.86, 10.852, 8.69], [6.917, 11.111, 11.563]]}}, "run_times": ["melt and quench on the learned potential PET-MAD-S 1.6 (with VASP's single points, to correct its pressure), 6 runs (101 to 103 atoms): 6,644 to 7,407 s each on 4 vCPUs (AMD EPYC).", "r²SCAN+rVV10 relaxation in VASP, 6 runs (101 to 103 atoms): 708 to 3,387 s each on 16 vCPUs (AMD EPYC).", "r²SCAN response to a field in VASP, 4 runs (101 to 103 atoms): 1,178 to 2,770 s each on 16 vCPUs (AMD EPYC, Intel Xeon).", "r²SCAN+rVV10 force constants in VASP, 4 runs (101 to 103 atoms): 769 to 994 s each on 16 vCPUs (AMD EPYC, Intel Xeon).", "r²SCAN+rVV10 elastic constants in VASP, 6 runs (101 to 103 atoms): 1,043 to 1,500 s each on 16 vCPUs (AMD EPYC, Intel Xeon).", "HSE06 levels in VASP, 4 runs (101 to 103 atoms): 147 to 248 s each on 16 vCPUs (AMD EPYC, Intel Xeon).", "r²SCAN optical spectrum in VASP, 4 runs (101 to 103 atoms): 458 to 1,165 s each on 16 vCPUs (AMD EPYC, Intel Xeon)."]}